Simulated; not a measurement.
{"formula": "K2Hg3Ge2S8", "space_group": "C2", "property": "infrared spectrum", "method": {"name": "r²SCAN+rVV10, from the harmonic vibrations at Γ and the Born charges, with the response to a field in r²SCAN", "program": "dft", "known_error": "In our tests of r²SCAN on 200 measured infrared and Raman lines of 41 crystals, half of the frequencies were within 1.6% and nine in ten within 7%, soft ones worst, but no intensity was compared with a measurement."}, "notes": ["By symmetry, the optical modes are 20A + 22B, seen in both Raman and infrared spectra.", "Only a few kinds of bond are examined in naming a mode's motion, so it may also stretch others.", "The lines are at their harmonic, transverse frequencies. Stability away from Γ wasn't calculated. Intensities are areas, averaged over directions and for a mole of the formula as it's written. A relative one has the largest as 100. Brackets give the direction of the field that is absorbed. Only the main shares of the kinetic energy are given.", "The values leave out spin–orbit coupling.", "The remaining notes are on the crystal's structure and ground state.", "The gap in r²SCAN+rVV10 is typically 20 to 30% too narrow, by our tests."], "values": {"infrared_active_lines": 42, "strongest_line_cm-1": 311, "its_intensity_km_per_mol": 523, "total_intensity_km_per_mol": 3705, "highest_polar_longitudinal_frequency_cm-1": 428, "lines": [{"frequency_cm-1": 34, "symmetry": "A (∥ b)", "relative_intensity": 0, "raman_active": true, "kinetic_energy": "Hg 95%"}, {"frequency_cm-1": 35, "symmetry": "B (⊥ b)", "relative_intensity": 2, "raman_active": true, "kinetic_energy": "Hg 84%"}, {"frequency_cm-1": 39, "symmetry": "A (∥ b)", "relative_intensity": 0, "raman_active": true, "kinetic_energy": "Hg 91%"}, {"frequency_cm-1": 50, "symmetry": "B (⊥ b)", "relative_intensity": 0, "raman_active": true, "kinetic_energy": "Hg 89%"}, {"frequency_cm-1": 52, "symmetry": "B (⊥ b)", "relative_intensity": 3, "raman_active": true, "kinetic_energy": "Hg 80%"}, {"frequency_cm-1": 60, "symmetry": "A (∥ b)", "relative_intensity": 4, "raman_active": true, "kinetic_energy": "Hg 35%, K 30%, S 25%"}, {"frequency_cm-1": 60, "symmetry": "B (⊥ b)", "relative_intensity": 1, "raman_active": true, "kinetic_energy": "S 38%, K 26%, Ge 18%"}, {"frequency_cm-1": 66, "symmetry": "A (∥ b)", "relative_intensity": 4, "raman_active": true, "kinetic_energy": "S 37%, K 33%, Ge 21%"}, {"frequency_cm-1": 71, "symmetry": "B (⊥ b)", "relative_intensity": 0, "raman_active": true, "kinetic_energy": "K 48%, S 29%, Hg 20%"}, {"frequency_cm-1": 77, "symmetry": "B (⊥ b)", "relative_intensity": 4, "raman_active": true, "kinetic_energy": "S 37%, Hg 27%, K 25%"}, {"frequency_cm-1": 78, "symmetry": "B (⊥ b)", "relative_intensity": 8, "raman_active": true, "kinetic_energy": "Hg 74%, S 18%"}, {"frequency_cm-1": 82, "symmetry": "A (∥ b)", "relative_intensity": 1, "raman_active": true, "kinetic_energy": "S 47%, K 35%"}, {"frequency_cm-1": 96, "symmetry": "A (∥ b)", "relative_intensity": 0, "raman_active": true, "kinetic_energy": "S 61%, Ge 22%"}, {"frequency_cm-1": 107, "symmetry": "B (⊥ b)", "relative_intensity": 16, "raman_active": true, "kinetic_energy": "S 40%, K 28%, Ge 20%"}, {"frequency_cm-1": 111, "symmetry": "B (⊥ b)", "relative_intensity": 3, "raman_active": true, "kinetic_energy": "K 50%, S 28%"}, {"frequency_cm-1": 113, "symmetry": "A (∥ b)", "relative_intensity": 21, "raman_active": true, "kinetic_energy": "K 60%, Ge 21%, S 17%"}, {"frequency_cm-1": 133, "symmetry": "A (∥ b)", "relative_intensity": 1, "raman_active": true, "kinetic_energy": "K 58%, S 30%"}, {"frequency_cm-1": 136, "symmetry": "B (⊥ b)", "relative_intensity": 12, "raman_active": true, "kinetic_energy": "Ge 35%, S 29%, K 23%"}, {"frequency_cm-1": 146, "symmetry": "B (⊥ b)", "relative_intensity": 7, "raman_active": true, "kinetic_energy": "S 66%, K 24%"}, {"frequency_cm-1": 147, "symmetry": "A (∥ b)", "relative_intensity": 0, "raman_active": true, "kinetic_energy": "S 53%, K 40%"}, {"frequency_cm-1": 148, "symmetry": "A (∥ b)", "relative_intensity": 0, "raman_active": true, "kinetic_energy": "S 56%, Ge 27%, K 16%"}, {"frequency_cm-1": 153, "symmetry": "B (⊥ b)", "relative_intensity": 14, "raman_active": true, "kinetic_energy": "S 56%, K 40%"}, {"frequency_cm-1": 163, "symmetry": "A (∥ b)", "relative_intensity": 0, "raman_active": true, "kinetic_energy": "S 97%"}, {"frequency_cm-1": 164, "symmetry": "B (⊥ b)", "relative_intensity": 1, "raman_active": true, "kinetic_energy": "S 84%"}, {"frequency_cm-1": 191, "symmetry": "B (⊥ b)", "relative_intensity": 8, "raman_active": true, "kinetic_energy": "S 74%, Ge 24%"}, {"frequency_cm-1": 192, "symmetry": "A (∥ b)", "relative_intensity": 46, "raman_active": true, "kinetic_energy": "S 68%, Ge 26%"}, {"frequency_cm-1": 200, "symmetry": "B (⊥ b)", "relative_intensity": 61, "raman_active": true, "kinetic_energy": "S 71%, Ge 27%"}, {"frequency_cm-1": 202, "symmetry": "A (∥ b)", "relative_intensity": 4, "raman_active": true, "kinetic_energy": "S 76%, Ge 23%"}, {"frequency_cm-1": 266, "symmetry": "A (∥ b)", "relative_intensity": 2, "raman_active": true, "kinetic_energy": "S 99%"}, {"frequency_cm-1": 291, "symmetry": "A (∥ b)", "relative_intensity": 1, "raman_active": true, "kinetic_energy": "S 100%"}, {"frequency_cm-1": 299, "symmetry": "B (⊥ b)", "relative_intensity": 23, "raman_active": true, "kinetic_energy": "S 80%, Hg 18%"}, {"frequency_cm-1": 311, "symmetry": "B (⊥ b)", "relative_intensity": 100, "raman_active": true, "kinetic_energy": "S 79%, Hg 15%"}, {"frequency_cm-1": 317, "symmetry": "A (∥ b)", "relative_intensity": 0, "raman_active": true, "kinetic_energy": "S 97%"}, {"frequency_cm-1": 348, "symmetry": "B (⊥ b)", "relative_intensity": 27, "raman_active": true, "kinetic_energy": "S 84%"}, {"frequency_cm-1": 356, "symmetry": "A (∥ b)", "relative_intensity": 7, "raman_active": true, "kinetic_energy": "S 94%", "motion": "stretches Ge–S"}, {"frequency_cm-1": 364, "symmetry": "B (⊥ b)", "relative_intensity": 51, "raman_active": true, "kinetic_energy": "S 87%", "motion": "stretches Ge–S"}, {"frequency_cm-1": 367, "symmetry": "A (∥ b)", "relative_intensity": 57, "raman_active": true, "kinetic_energy": "S 72%, Ge 28%", "motion": "stretches Ge–S"}, {"frequency_cm-1": 370, "symmetry": "B (⊥ b)", "relative_intensity": 49, "raman_active": true, "kinetic_energy": "S 75%, Ge 25%", "motion": "stretches Ge–S"}, {"frequency_cm-1": 381, "symmetry": "B (⊥ b)", "relative_intensity": 72, "raman_active": true, "kinetic_energy": "S 73%, Ge 26%", "motion": "stretches Ge–S"}, {"frequency_cm-1": 382, "symmetry": "A (∥ b)", "relative_intensity": 9, "raman_active": true, "kinetic_energy": "S 68%, Ge 32%", "motion": "stretches Ge–S"}, {"frequency_cm-1": 416, "symmetry": "A (∥ b)", "relative_intensity": 37, "raman_active": true, "kinetic_energy": "S 69%, Ge 31%", "motion": "stretches Ge–S"}, {"frequency_cm-1": 417, "symmetry": "B (⊥ b)", "relative_intensity": 47, "raman_active": true, "kinetic_energy": "S 72%, Ge 28%", "motion": "stretches Ge–S"}]}, "structure": {"cell": {"a": 9.722, "b": 8.187, "c": 9.668, "beta": 93.86}, "sites": [["K", "4c", 0.2244, 0, 0.737], ["Hg", "2a", 0, 0.324, 0], ["Hg", "2a", 0, 0.8099, 0], ["Hg", "2b", 0, 0.6384, 0.5], ["Ge", "4c", 0.235, 0.4973, 0.7664], ["S", "4c", 0.0411, 0.3506, 0.7548], ["S", "4c", 0.0761, 0.8428, 0.2424], ["S", "4c", 0.2374, 0.6429, 0.5698], ["S", "4c", 0.2503, 0.1453, 0.0466]], "relaxed_in": "r²SCAN+rVV10", "starting_structure": "a measured one from the Crystallography Open Database"}, "ground_state": {"method": "r²SCAN+rVV10", "program": "dft", "energy_above_hull_meV_per_atom": 0, "magnetic_order": "none"}, "notes_on_the_results": {"notes": ["The Born charges, as means over directions and each element's atoms, are 1.22 for K, 1.98 for Hg, 2.90 for Ge and −1.77 for S. A line's dipole needn't follow from the mean Born charges, since their principal values run from 0.91 to 2.74 for Hg and from −2.59 to −0.90 for S."]}, "run_times": {"this_property": ["r²SCAN+rVV10 finite-difference Γ-point phonons with their ground state (15 atoms, 48 k-points): 4.0 min on 16 vCPUs (AMD EPYC).", "r²SCAN DFPT permittivity and Born charges with their ground state (15 atoms, 48 k-points, further k-points of its own for the field's response): 45 s on 16 vCPUs (AMD EPYC).", "Together these used 77 vCPU-minutes."]}}